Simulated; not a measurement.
{"formula": "CsIn(SO4)2", "space_group": "P-3", "property": "orbital make-up of the electronic states", "method": {"name": "r²SCAN, with Löwdin's projections of the states", "program": "our DFT code", "known_error": "In our tests on 61 crystals, our DFT code and VASP agreed within 0.05 eV on a centre and 1 point on a share nine times in ten, but another choice of orbitals often changes a share by 10 to 60% of itself, and typically moves a centre by 0.1 eV, or by 0.3 for an early metal's d and 0.7 for a metal's p."}, "notes": ["Our DFT code projects the states on free atoms' orbitals, made orthogonal by Löwdin's method, and our own script averages over energy, so counts and shares are approximate.", "A shell's centre is the mean energy of the middle 80% of its filled states, over all its element's atoms, and its marks are the means around their 10% and 90% points. Its count includes its share of the bonds, so a formally empty shell has one too.", "What a shell has below the lowest energy that is counted, as in the 2s bands of N, O and F, is left out, so its count can be short.", "Energies are from the valence-band top, and states are counted down to −12 eV, or −17 for Cs 5p and In 5s. A shell may have gaps between its marks, so its centre is a mean and needn't be a level. Weight in a distant band can pull a mark far out, and the centre too.", "The shares of the highest filled and the lowest empty state are means over any states that are degenerate with them. Those within 0.3 eV can differ, since a flatter band nearby can outweigh that state.", "The rest of the states lies in shells that aren't named, such as most elements' outer s, or in no orbital, as between the atoms. At the lowest empty state it is so large that the named shells are a poor description. Most metals' empty p shells aren't projected on, so their neighbours' counts and shares take in part of that weight.", "The empty d shell of Cs isn't projected on, so the other atoms' shares take in part of that weight.", "These states are calculated without spin–orbit coupling, which would split Cs 5p and In 5p.", "The remaining notes are on the crystal's structure and ground state.", "The gap in r²SCAN is typically 20 to 30% too narrow, by our tests."], "values": {"filled_shells": {"Cs 5p": {"electrons_per_atom": 6.0, "centre_eV": -5.24, "lower_mark_eV": -5.8, "upper_mark_eV": -4.2}, "In 5s": {"electrons_per_atom": 0.5, "centre_eV": -7.19, "lower_mark_eV": -9.8, "upper_mark_eV": -2.5}, "In 5p": {"electrons_per_atom": 0.8, "centre_eV": -5.87, "lower_mark_eV": -9.0, "upper_mark_eV": -2.2}, "S 3p": {"electrons_per_atom": 1.2, "centre_eV": -5.86, "lower_mark_eV": -7.2, "upper_mark_eV": -3.3}, "O 2p": {"electrons_per_atom": 4.9, "centre_eV": -2.59, "lower_mark_eV": -6.8, "upper_mark_eV": -0.2}}, "shares_within_0.3_eV_of_the_valence_band_top_percent": {"O 2p": 98, "the rest": 2}, "shares_within_0.3_eV_of_the_conduction_band_bottom_percent": {"In 5s": 48, "O 2p": 14, "In 5p": 1, "S 3p": 1, "the rest": 36}, "shares_of_the_highest_filled_state_percent": {"O 2p": 98, "the rest": 2}, "shares_of_the_lowest_empty_state_percent": {"In 5s": 44, "O 2p": 12, "the rest": 45}}, "structure": {"cell": {"a": 4.991, "c": 8.946}, "sites": [["Cs", "1a", 0, 0, 0], ["In", "1b", 0, 0, 0.5], ["S", "2d", "1/3", "2/3", 0.3], ["O", "2d", "1/3", "2/3", 0.1377], ["O", "6g", 0.0689, 0.3721, 0.3564]], "relaxed_in": "r²SCAN", "starting_structure": "a calculated one, made by putting other elements into a structure from the Materials Project or the Crystallography Open Database and relaxing it with the learned potential PET-OMat"}, "ground_state": {"method": "r²SCAN", "program": "our DFT code", "energy_above_hull_meV_per_atom": 0, "magnetic_order": "none"}, "notes_on_the_results": {"notes": ["The highest energy at which Cs 5p holds most of the states is −4.80 eV, and the next band begins 1.30 eV above that."]}, "run_times": {"this_property": ["Our DFT code, r²SCAN single point with density of states (12 atoms, 108 k-points, 1,183-point k-mesh for the density of states): 20 s on 16 vCPUs (Intel Xeon)."]}}